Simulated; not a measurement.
{"formula": "La3SiTe2", "space_group": "Fddd", "property": "band gap", "method": {"name": "HSE06, without phonons or spin–orbit coupling, but for the values that name the coupling", "program": "dft", "known_error": "In our tests HSE06 closed several narrow gaps, of up to 0.3 eV, and an optical one of 0.75 eV. A zero can also be false where the real crystal has a lower symmetry."}, "notes": ["The calculation keeps the crystal's symmetry, so it could miss a gap that needs orbitals or charges to order, or atoms to pair."], "values": {"band_gap_eV": 0.0, "band_gap_with_spin_orbit_eV": 0.0}, "structure": {"origin_choice": 2, "cell": {"a": 9.098, "b": 12.803, "c": 27.029}, "sites": [["La", "16e", 0.3521, 0.125, 0.125], ["La", "32h", 0.1142, 0.3645, 0.2125], ["Si", "16g", 0.125, 0.125, 0.0414], ["Te", "16g", 0.125, 0.125, 0.3776], ["Te", "16g", 0.125, 0.125, 0.5443]], "relaxed_in": "r²SCAN+rVV10", "starting_structure": "a calculated one from the Alexandria database"}, "ground_state": {"method": "r²SCAN+rVV10", "program": "dft", "energy_above_hull_meV_per_atom": 0, "band_gap_eV": 0.0, "band_gap_with_spin_orbit_eV": 0.0, "magnetic_order": "none"}, "notes_on_the_results": {"notes": ["When HSE06 is made self-consistent with spin–orbit coupling, there is still no gap."]}, "run_times": {"this_property": ["HSE06 single point with band energies (24 atoms, 15 k-points, bands at 7 k-points): 6.0 min on 32 vCPUs (AMD EPYC).", "r²SCAN+SOC single point with band energies (24 atoms, 48 k-points, with a search for the band edges over many further k-points): 2.8 min on 16 vCPUs (Intel Xeon).", "HSE06+SOC single point with band energies (24 atoms, 15 k-points, bands at 2 k-points): 34 min on 8 vCPUs (Intel Xeon).", "r²SCAN single point (24 atoms, 15 k-points): 12 s on 4 vCPUs (AMD EPYC).", "r²SCAN single point (24 atoms, 135 k-points): 30 s on 16 vCPUs (Intel Xeon).", "r²SCAN single point with band energies (24 atoms, 75 k-points, bands at 70 k-points): 85 s on 16 vCPUs (Intel Xeon).", "Together these used 9.0 vCPU-hours."]}}